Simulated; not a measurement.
{"formula": "Sc4Zr2Sn3N3", "space_group": "C2/c", "property": "orbital make-up of the electronic states", "method": {"name": "r²SCAN, with Löwdin's projections of the states", "program": "our DFT code", "known_error": "In our tests on 61 crystals, our DFT code and VASP agreed within 0.05 eV on a centre and 1 point on a share nine times in ten, but another choice of orbitals often changes a share by 10 to 60% of itself, and typically moves a centre by 0.1 eV, or by 0.3 for an early metal's d and 0.7 for a metal's p."}, "notes": ["Our DFT code projects the states on free atoms' orbitals, made orthogonal by Löwdin's method, and our own script averages over energy, so counts and shares are approximate.", "A shell's centre is the mean energy of the middle 80% of its filled states, over all its element's atoms, and its marks are the means around their 10% and 90% points. Its count includes its share of the bonds, so a formally empty shell has one too.", "What a shell has below the lowest energy that is counted, as in the 2s bands of N, O and F, is left out, so its count can be short.", "Energies are from the Fermi level, and states are counted down to −12 eV, or −17 for Sn 5s. A shell may have gaps between its marks, so its centre is a mean and needn't be a level. Weight in a distant band can pull a mark far out, and the centre too.", "Densities of states are of both spins, and are converged to about 5%, except beside narrow peaks and in dips. Those at the Fermi level are averaged over about 0.1 eV, so beside a steep edge they take in its tail.", "The rest of the states lies in shells that aren't named, such as most elements' outer s, or in no orbital, as between the atoms. Most metals' empty p shells aren't projected on, so their neighbours' counts and shares take in part of that weight.", "The d shell of Sc is wide enough to take in part of the neighbours' states, so its weight in the filled states and at the Fermi level can be too high.", "These states are calculated without spin–orbit coupling, which would split Sn 5p."], "structure": {"cell": {"a": 9.926, "b": 5.736, "c": 14.776, "beta": 102.9}, "sites": [["Sc", "8f", 0.1108, 0.0809, 0.0825], ["Sc", "8f", 0.2215, 0.0847, 0.4175], ["Zr", "8f", 0.0567, 0.4163, 0.9182], ["Sn", "4e", 0, 0.9154, 0.25], ["Sn", "8f", 0.166, 0.4171, 0.2498], ["N", "4c", 0.25, 0.25, 0], ["N", "8f", 0.0842, 0.2473, 0.5]], "relaxed_in": "r²SCAN", "starting_structure": "a calculated one from the Open Quantum Materials Database"}, "values": {"filled_shells": {"Sc 3d": {"electrons_per_atom": 1.8, "centre_eV": -2.68, "lower_mark_eV": -5.6, "upper_mark_eV": -0.4}, "Zr 4d": {"electrons_per_atom": 2.8, "centre_eV": -2.86, "lower_mark_eV": -5.8, "upper_mark_eV": -0.4}, "Sn 5s": {"electrons_per_atom": 1.5, "centre_eV": -7.65, "lower_mark_eV": -10.1, "upper_mark_eV": -3.6}, "Sn 5p": {"electrons_per_atom": 2.9, "centre_eV": -3.08, "lower_mark_eV": -7.2, "upper_mark_eV": -1.3}, "N 2p": {"electrons_per_atom": 4.1, "centre_eV": -4.74, "lower_mark_eV": -5.6, "upper_mark_eV": -3.8}}, "states_at_the_fermi_level_per_eV_per_atom": 0.32, "mean_states_per_eV_per_atom_in_ranges_from_the_fermi_level": {"−1.5 to 0 eV": 0.35, "−0.3 to 0 eV": 0.34, "0 to 0.3 eV": 0.32, "0 to 1.5 eV": 0.5}, "shares_at_the_fermi_level_percent": {"Sc 3d": 39, "Zr 4d": 33, "Sn 5p": 19, "N 2p": 4, "Sn 5s": 2, "the rest": 5}, "states_at_the_fermi_level_per_eV_per_atom_of_its_element": {"Sc 3d": 0.38, "Zr 4d": 0.63, "Sn 5s": 0.025, "Sn 5p": 0.24, "N 2p": 0.046}}, "ground_state": {"method": "r²SCAN", "program": "our DFT code", "energy_above_hull_meV_per_atom": 59, "magnetic_order": "none"}, "notes_on_the_results": {"notes": ["Within 1.5 eV of the Fermi level the density of states, per eV and atom and averaged over about 0.1 eV, is highest (0.71) at +1.30 eV. Within 1.5 eV of the Fermi level it is lowest (0.22) at the lower end of that range."]}, "run_times": {"this_property": ["Our DFT code, r²SCAN single point with density of states (24 atoms, 147 k-points, 845-point k-mesh for the density of states): 3.9 min on 16 vCPUs (Intel Xeon)."]}}